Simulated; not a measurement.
{"formula": "Ti2Fe3Zn", "space_group": "P6_3/mmc", "property": "plasma frequency and Fermi velocity", "method": {"name": "r²SCAN", "program": "The DFT code and BoltzTraP2 26.3.1", "known_error": "In our tests on 28 metals, its plasma frequencies missed the measured ones by 13% in the median and were mostly too high, most of all in the magnets Fe and FeSn, at 1.7 and 2.6 times the measured."}, "notes": ["BoltzTraP2 interpolated the bands from 120 irreducible k-points. The sums over the Fermi surface are at 300 K, without spin–orbit coupling. The plasma frequency is Drude's, unscreened. All electrons are taken to have one mean free path λ, which isn't calculated. Correlations that make electrons heavier are left out.", "These are the figures of the magnetic order that is given, and can change much with that order.", "The remaining notes are on the crystal's structure and ground state.", "r²SCAN puts the magnetic metals Cr, Fe and Co too low in energy beside many of their compounds, so one that has been made can seem unstable, most of all where that element is among its competing phases.", "r²SCAN can give a metal moments that are too large, or that the real one lacks, and can choose the wrong order."], "structure": {"cell": {"a": 4.812, "c": 8.029}, "sites": [["Ti", "4f", "1/3", "2/3", 0.0661], ["Fe", "6h", 0.8289, 0.6578, 0.25], ["Zn", "2a", 0, 0, 0]], "relaxed_in": "r²SCAN", "starting_structure": "a calculated one from the Open Quantum Materials Database"}, "values": {"plasma_frequency_eV": 3.55, "rms_fermi_velocity_1e5_m_per_s": 2.98, "resistivity_times_mean_free_path_1e-16_ohm_m2": 13.2, "lowest_plasma_frequency_eV": 3.0, "highest_plasma_frequency_eV": 4.45, "resistivity_times_mean_free_path_along_best_axis_1e-16_ohm_m2": 9.3, "resistivity_times_mean_free_path_along_worst_axis_1e-16_ohm_m2": 16.8, "spin_polarisation_of_current_percent": 25}, "ground_state": {"method": "r²SCAN", "program": "dft", "energy_above_hull_meV_per_atom": 67, "magnetic_order": "ferrimagnetic"}, "notes_on_the_results": {"notes": ["The plasma frequency is 3.00 eV in the ab plane and 4.45 along c, with a root mean square of 3.55.", "The resistivity times λ is 16.8 × 10⁻¹⁶ Ω m² in the ab plane and 9.30 along c, with a harmonic mean of 13.2.", "The mean plasma frequency is 2.81 eV for the majority spin and 2.17 eV for the minority spin, which add in squares. In these sums the two spins have 0.28 and 0.45 states per eV and atom, with root-mean-square velocities of 3.82 and 2.32 × 10⁵ m/s. With one relaxation time, the current's spin polarisation is 25%, in favour of the majority spin."]}, "run_times": {"this_property": ["r²SCAN single point with band energies, 3 runs (12 atoms, 600 k-points, spin-polarised): from 19 s (bands at 56 k-points) to 31 s (bands at 320 k-points) on 16 vCPUs, summing to 80 s.", "BoltzTraP2, band interpolation and Boltzmann transport, 2 runs (12 atoms): 9 s (18 bands, 56 irreducible k-points) and 9 s (19 bands, 120 irreducible k-points) on 4 vCPUs (AMD EPYC).", "Together these used 23 vCPU-minutes."]}}